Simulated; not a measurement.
{"formula": "Ba4Ag2O", "space_group": "P2_1/m", "property": "relaxed structure and formation energy", "method": {"name": "r²SCAN", "program": "dft", "known_error": "On alloys and other crystals with few anions or none in our tests, it missed measured formation enthalpies by 0.05 eV per atom and volumes by 1.5% on average. Its competing phases and elements may have used any of our builds. Put on one zero, their energies agreed within 0.13 meV per atom in nine of ten, but about one magnetic run in fifty ended in another state."}, "notes": ["A learned potential took the relaxation's first steps, and DFT finished it. No distortion of lower symmetry was looked for, except any that an order of spins or orbitals brings, so the crystal may be unstable against one.", "The hull is built from a list of measured and predicted phases of these elements, in the same method. Most of those were relaxed by a learned potential and then loosely by DFT, which in a few left the potential's cell as it was.", "In our tests the cohesive energies of 22 transition metals missed by 0.4 eV per atom on average, and a compound carries its elements' errors in proportion.", "The states at the Fermi level are averaged over about 0.1 eV.", "A label such as Ba1 counts that element's sites, in the structure's order.", "The formation energy is relative to bcc Ba, fcc Ag and O₂ molecules.", "Our list of phases has no other structure of this formula, so none was compared."], "values": {"formation_energy_eV_per_atom": -0.91, "energy_above_hull_meV_per_atom": 39, "cohesive_energy_eV_per_atom": 3.3, "band_gap_eV": 0.0, "states_at_fermi_level_per_eV_per_atom": 0.5, "unenhanced_sommerfeld_coefficient_mJ_per_K2_per_mol_of_atoms": 1.17, "density_g_per_cm3": 4.66, "volume_Å3_per_atom": 39.78, "magnetic_order": "none", "dimensions_of_bonding": 3, "is_polar": false, "nearest_neighbours_Å": {"Ba–O": 2.48, "Ba–Ag": 3.4}, "neighbours": {"Ba1": "1 O at 2.49 Å, 4 Ag (1 at 3.40, 1 at 3.51 and 2 at 4.28 Å) and 3 Ba (2 at 4.13 and 1 at 4.17 Å)", "Ba2": "1 O at 2.48 Å, 4 Ag (1 at 3.45, 1 at 3.62 and 2 at 4.30 Å) and 3 Ba (2 at 4.07 and 1 at 4.17 Å)", "Ba3": "1 O at 2.50 Å and 4 Ag at 3.46 to 3.60 Å", "Ag1": "8 Ba (6 at 3.40 to 3.54 and 2 at 4.30 Å)", "Ag2": "8 Ba (6 at 3.49 to 3.62 and 2 at 4.28 Å)", "O": "4 Ba (1 at 2.48, 1 at 2.49 and 2 at 2.50 Å) [OBa₄ tetrahedron, angles 99 to 114°]"}, "shortest_distances_of_other_pairs_Å": {"Ba–Ba": 3.8}, "lowest_mixture_of_other_formulas": [{"formula": "BaAg", "space_group": "Pnma", "share_of_atoms": 0.571, "formation_energy_eV_per_atom": -0.267, "structure_is_from": "the Materials Project"}, {"formula": "Ba2O", "space_group": "Ibam", "share_of_atoms": 0.429, "formation_energy_eV_per_atom": -1.86, "structure_is_from": "our own calculations"}], "energy_above_that_mixture_meV_per_atom": 39}, "structure": {"cell": {"a": 7.766, "b": 8.067, "c": 9.294, "beta": 106.94}, "sites": [["Ba", "2e", 0.065, 0.25, 0.3656], ["Ba", "2e", 0.0899, 0.25, 0.9234], ["Ba", "4f", 0.4778, 0.0142, 0.2505], ["Ag", "2e", 0.7112, 0.25, 0.0466], ["Ag", "2e", 0.7442, 0.25, 0.5654], ["O", "2e", 0.2602, 0.25, 0.1947]], "relaxed_in": "r²SCAN", "before_relaxation": {"source": "a calculated one from the Alexandria database", "space_group": "P2_1/m", "cell": {"a": 7.855, "b": 8.114, "c": 9.376, "beta": 107.04}, "sites": [["Ba", "2e", 0.0688, 0.25, 0.368], ["Ba", "2e", 0.0904, 0.25, 0.9215], ["Ba", "4f", 0.4805, 0.0126, 0.2507], ["Ag", "2e", 0.7133, 0.25, 0.048], ["Ag", "2e", 0.7434, 0.25, 0.5646], ["O", "2e", 0.262, 0.25, 0.1946]]}}, "notes_on_the_results": {"notes": ["The relaxed crystal is itself among the listed phases, one from Alexandria.", "No moments survive from a start with parallel spins."]}, "run_times": {"relaxation_and_ground_state": ["The learned potential PET-MAD, first guess at the structure, which DFT may not use (14 atoms): 13 s on 4 vCPUs (AMD EPYC).", "r²SCAN single point, 2 runs (14 atoms): 19 s (60 k-points, light settings) and 40 s (3×3×3 k-mesh, spin-polarised) on 4 vCPUs (AMD EPYC).", "r²SCAN single point (14 atoms, 60 k-points, spin-polarised, light settings): 15 s on 16 vCPUs (AMD EPYC).", "r²SCAN relaxation, 2 runs (14 atoms): 20 s (160 k-points, 2 steps) and 24 s (80 k-points, 6 steps) on 16 vCPUs (AMD EPYC).", "r²SCAN single point with band energies (14 atoms, 80 k-points, bands at 152 k-points): 32 s on 16 vCPUs (AMD EPYC).", "Together these used 29 vCPU-minutes."]}}